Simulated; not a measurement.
{"material": "amorphous SiO₂/largely crystalline HfO₂ with an oxide layer of 50% B and 50% Lu", "family": "dipole layers between amorphous silica and largely crystalline hafnia", "design": {"dopant": "B", "codopant": "Lu", "share": 50}, "added_cations_1e14_per_cm2": {"B": 3.63, "Lu": 3.63}, "method": "Learned potentials made this structure. NEP89 quenched the two films, and PET-MAD relaxed them, and then, with every mass set to 25 u, melted the middle of the stack at 5000 K, held it at 3200 K for 4.5 ps, cooled it to 1400 K in 9 ps and then to 100 K, and relaxed it. r²SCAN at 500 eV (PAW, Γ point, dipole correction) then relaxed it for up to 12 steps, towards 0.12 eV/Å. Atoms tagged 0 stayed where the potentials put them, and those tagged 2 moved as one body. The undoped stacks' and crystalline oxides' values were calculated beforehand in the DFT code, with the same PAW files. A threshold shift is the vacuum step of a blank, which is the same stack with a layer of HfO₂, less this stack's.", "check_against_measurements": "This method missed its check: for six elements, differences between mean shifts were 0.32 V off, where 0.25 was allowed and predicting no change gives 0.44. That supports a large change's direction, and not its size. The other quantities are unchecked. No measured shift was compared for B. No measured shift was compared for Lu.", "limits": "There is no silicon channel, gate metal or fixed charge, and the layer was put at the interface by hand. The potentials have no explicit long-range electrostatics. PET-MAD's energies favour large dipoles more than r²SCAN's do, so it probably exaggerates differences between layers. The slab's free faces can set its gap. The melt's height is fixed by an assumed volume for each oxide, which the added thickness mostly repeats.", "note": "This is one small glass. Its step scatters from glass to glass by 0.6 to 1.2 V, depending on the layer, so only the mean of many is a prediction. A state's shares are as the DFT code divides it among the atoms, and another division would give other shares.", "zero_of_the_shifts": "The blank only adds HfO₂ to HfO₂, which should shift nothing, yet its vacuum step lies 0.26 ± 0.05 V from that of the stack with no layer, for an unknown cause. So the zero of these shifts is unsure by about that much, and those from the blank were mostly more negative than the measured ones. This layer's mean shift is negative from the blank and positive from the stack with no layer, so the calculation doesn't show which way it moves a threshold.", "threshold_shift_of_all_cells_V": {"mean": -0.141, "standard_error": 0.079, "cells": 125, "mean_from_the_stack_with_no_layer": 0.133}, "r2SCAN": {"vacuum_step_hafnia_less_silica_eV": -2.041, "slab_gap_eV": 3.806, "highest_filled_state_shares": {"O": 0.89, "Si": 0.01, "Hf": 0.01, "Lu": 0.06, "B": 0.03}, "lowest_empty_state_shares": {"O": 0.4, "Si": 0.0, "Hf": 0.6, "Lu": 0.0, "B": 0.0}, "threshold_shift_V": 0.433, "largest_force_left_eV_per_angstrom": 0.099, "dopants": {"B": {"effective_coordination_number": 2.92, "oxygen_bond_angstrom": 1.371, "share_of_its_oxygens_on_Si": 0.0, "share_of_its_oxygens_on_Hf": 0.56}, "Lu": {"effective_coordination_number": 4.54, "oxygen_bond_angstrom": 2.16, "share_of_its_oxygens_on_Si": 0.41, "share_of_its_oxygens_on_Hf": 0.47}}, "Si_O_Si_bridges": 45, "oxygens_on_one_Si": 6, "O_O_bonds": 0}, "structure_from_the_learned_potentials": {"cell_angstrom": [10.5, 10.5, 29.0], "elements": "O O O Si O Si O Si O O O Si Si O Si O Si O O Si O O O Si Si O O O Si Si O Si O Si O Si O Si O Si O O Si O Si O O O O Si O O O O O O O O O O Si O Si O Si O O O O O Si O Hf Hf O Hf O O O O O O Hf O Hf Hf O Hf O Hf O O O O O Hf Hf Hf O O Hf O Hf O O O O Hf Hf O O O Hf O O O Hf O O Hf O O O Hf O O O O O O Hf O Hf O O O Hf O O Hf O O Hf O O Lu O Lu B O O Lu O B O O O O O O Lu O B B", "tags": "11101001101000111110100100000011100101010110010010110101001111001000111022211212212212111122111211121212112121212212112221222121211121221212122111111111111111111111", "positions_angstrom": [[2.575, 5.927, 10.153], [3.621, 1.65, 11.824], [4.749, 0.209, 9.979], [3.048, 6.274, 8.621], [6.827, 5.811, 11.755], [3.704, 4.766, 6.155], [3.866, 1.414, 7.666], [3.604, 0.178, 11.108], [0.108, 8.781, 12.924], [5.513, 8.206, 5.541], [3.815, 7.004, 12.285], [8.765, 9.824, 6.473], [5.03, 0.634, 8.483], [2.208, 0.648, 5.717], [10.179, 8.769, 14.522], [8.533, 7.973, 11.631], [5.602, 7.092, 9.137], [5.32, 3.457, 10.89], [8.38, 1.632, 10.047], [8.962, 6.721, 6.665], [3.951, 9.613, 12.234], [8.94, 5.704, 7.944], [10.147, 10.12, 5.629], [2.724, 5.886, 11.794], [7.987, 1.631, 8.46], [7.657, 6.452, 5.694], [0.04, 3.918, 9.102], [5.44, 9.821, 7.591], [5.764, 9.775, 5.984], [8.961, 4.293, 8.741], [3.328, 2.603, 15.473], [6.997, 7.44, 11.66], [0.593, 1.343, 9.18], [3.611, 1.467, 6.065], [2.461, 5.691, 5.552], [4.492, 8.292, 13.021], [8.666, 0.412, 7.663], [8.968, 1.665, 11.574], [1.766, 6.825, 7.799], [0.969, 10.268, 9.314], [6.324, 6.992, 7.738], [7.863, 4.339, 9.969], [3.69, 3.168, 11.229], [6.371, 1.542, 8.533], [6.106, 6.777, 6.133], [9.108, 0.074, 11.941], [8.414, 3.063, 7.811], [5.112, 5.533, 5.729], [2.28, 10.262, 10.275], [1.471, 6.856, 6.19], [6.378, 7.958, 10.229], [10.448, 9.274, 10.15], [4.819, 0.511, 5.389], [3.329, 4.405, 12.194], [8.879, 8.308, 7.07], [5.494, 5.554, 9.604], [3.632, 4.993, 7.776], [3.628, 3.132, 5.743], [1.377, 6.033, 12.642], [10.418, 2.475, 11.394], [9.698, 9.118, 11.605], [6.124, 8.162, 12.823], [1.202, 9.896, 6.135], [1.726, 8.403, 5.656], [6.397, 4.698, 10.619], [1.096, 9.805, 7.74], [4.09, 7.516, 8.819], [7.354, 10.024, 5.657], [8.139, 2.14, 12.881], [2.372, 3.084, 10.185], [0.772, 2.742, 10.007], [10.402, 6.494, 5.923], [4.155, 9.414, 23.177], [9.411, 9.41, 23.189], [5.301, 0.661, 23.611], [3.239, 9.482, 19.496], [1.849, 4.13, 19.898], [0.375, 2.409, 21.793], [1.119, 8.47, 15.309], [5.627, 5.913, 21.792], [5.297, 4.164, 23.606], [4.305, 0.664, 19.638], [4.151, 5.911, 23.177], [8.157, 2.41, 21.606], [5.94, 0.61, 17.99], [1.492, 0.661, 22.075], [7.054, 4.206, 19.879], [0.415, 7.678, 18.444], [1.591, 5.975, 18.049], [8.303, 5.948, 19.488], [0.378, 9.411, 21.794], [8.152, 5.913, 21.606], [1.791, 0.762, 19.748], [9.56, 4.246, 19.433], [4.303, 7.697, 19.754], [1.487, 7.66, 22.071], [6.043, 3.918, 18.041], [3.306, 2.538, 19.423], [9.521, 7.662, 19.888], [2.861, 0.666, 23.55], [0.524, 0.512, 18.19], [0.054, 7.656, 23.604], [3.055, 5.922, 19.471], [5.297, 7.662, 23.608], [2.039, 0.897, 16.532], [9.83, 9.378, 17.955], [8.115, 0.662, 23.568], [5.71, 7.726, 18.316], [4.152, 2.411, 23.179], [4.378, 4.354, 19.364], [2.9, 5.908, 21.588], [9.617, 0.612, 19.746], [1.488, 4.159, 22.072], [2.906, 9.422, 21.589], [6.859, 5.482, 14.531], [5.632, 9.414, 21.798], [8.63, 2.383, 19.536], [6.979, 7.613, 19.959], [2.858, 4.163, 23.545], [9.409, 2.407, 23.189], [0.372, 5.908, 21.789], [1.751, 7.656, 19.99], [8.112, 7.662, 23.562], [6.743, 4.162, 22.088], [0.054, 4.158, 23.607], [7.276, 2.292, 18.138], [2.905, 2.409, 21.588], [9.542, 6.213, 17.826], [2.858, 7.663, 23.54], [10.117, 2.297, 17.888], [8.384, 9.43, 19.522], [4.124, 6.537, 17.537], [9.406, 5.908, 23.188], [4.129, 8.525, 14.562], [8.111, 4.161, 23.562], [8.161, 9.419, 21.607], [0.41, 4.276, 17.858], [0.058, 0.658, 23.609], [4.49, 9.402, 17.712], [6.747, 0.663, 22.092], [10.42, 4.702, 15.932], [5.631, 2.412, 21.798], [6.742, 7.662, 22.089], [6.878, 6.006, 17.871], [9.503, 7.283, 14.83], [2.956, 9.369, 16.007], [4.471, 4.496, 16.496], [1.037, 6.213, 14.644], [3.776, 5.729, 16.464], [7.041, 9.243, 18.003], [7.139, 3.863, 16.182], [7.907, 1.05, 14.71], [6.4, 0.721, 16.084], [2.53, 2.176, 16.509], [2.189, 2.987, 17.599], [5.383, 3.506, 14.603], [7.058, 0.552, 19.923], [4.748, 2.329, 17.91], [2.888, 5.972, 15.538], [9.336, 10.069, 14.942], [8.451, 5.778, 15.911], [1.857, 9.216, 17.984], [6.464, 4.335, 15.036], [4.355, 3.498, 15.467]]}, "structure_after_r2SCAN": {"cell_angstrom": [10.5, 10.5, 29.0], "elements": "O O O Si O Si O Si O O O Si Si O Si O Si O O Si O O O Si Si O O O Si Si O Si O Si O Si O Si O Si O O Si O Si O O O O Si O O O O O O O O O O Si O Si O Si O O O O O Si O Hf Hf O Hf O O O O O O Hf O Hf Hf O Hf O Hf O O O O O Hf Hf Hf O O Hf O Hf O O O O Hf Hf O O O Hf O O O Hf O O Hf O O O Hf O O O O O O Hf O Hf O O O Hf O O Hf O O Hf O O Lu O Lu B O O Lu O B O O O O O O Lu O B B", "tags": "11101001101000111110100100000011100101010110010010110101001111001000111022211212212212111122111211121212112121212212112221222121211121221212122111111111111111111111", "positions_angstrom": [[2.596, 5.889, 10.122], [3.638, 1.664, 11.816], [4.741, 0.2, 9.977], [3.048, 6.274, 8.621], [6.9, 5.868, 11.681], [3.704, 4.766, 6.155], [3.866, 1.414, 7.666], [3.593, 0.196, 11.099], [0.235, 8.938, 12.757], [5.513, 8.206, 5.541], [3.999, 6.999, 12.114], [8.765, 9.824, 6.473], [5.03, 0.634, 8.483], [2.208, 0.648, 5.717], [10.356, 8.803, 14.357], [8.614, 8.014, 11.552], [5.6, 7.092, 9.122], [5.357, 3.472, 10.903], [8.446, 1.616, 10.015], [8.962, 6.721, 6.665], [3.936, 9.629, 12.241], [8.94, 5.704, 7.944], [10.147, 10.12, 5.629], [2.83, 5.916, 11.729], [7.987, 1.631, 8.46], [7.657, 6.452, 5.694], [0.04, 3.918, 9.102], [5.44, 9.821, 7.591], [5.764, 9.775, 5.984], [8.961, 4.293, 8.741], [3.514, 2.696, 15.03], [7.081, 7.483, 11.56], [0.706, 1.426, 9.038], [3.611, 1.467, 6.065], [2.461, 5.691, 5.552], [4.613, 8.286, 12.892], [8.666, 0.412, 7.663], [9.036, 1.732, 11.509], [1.766, 6.825, 7.799], [0.99, 10.352, 9.265], [6.324, 6.992, 7.738], [7.883, 4.311, 9.978], [3.731, 3.185, 11.221], [6.371, 1.542, 8.533], [6.106, 6.777, 6.133], [8.953, 0.12, 12.016], [8.414, 3.063, 7.811], [5.112, 5.533, 5.729], [2.254, 10.287, 10.289], [1.471, 6.856, 6.19], [6.431, 7.985, 10.15], [10.355, 9.503, 10.091], [4.819, 0.511, 5.389], [3.348, 4.421, 12.182], [8.879, 8.308, 7.07], [5.507, 5.558, 9.604], [3.632, 4.993, 7.776], [3.628, 3.132, 5.743], [1.478, 6.19, 12.516], [10.542, 2.387, 11.336], [9.695, 9.224, 11.544], [6.244, 8.303, 12.687], [1.202, 9.896, 6.135], [1.726, 8.403, 5.656], [6.426, 4.712, 10.607], [1.096, 9.805, 7.74], [4.09, 7.516, 8.819], [7.354, 10.024, 5.657], [8.223, 2.345, 12.746], [2.439, 3.112, 10.151], [0.852, 2.767, 9.94], [10.402, 6.494, 5.923], [4.478, 9.47, 22.748], [9.735, 9.465, 22.76], [5.625, 0.717, 23.182], [3.54, 9.53, 19.089], [2.133, 4.192, 19.479], [0.698, 2.465, 21.364], [1.301, 8.498, 15.126], [5.95, 5.968, 21.363], [5.621, 4.219, 23.178], [4.606, 0.71, 19.233], [4.474, 5.966, 22.748], [8.481, 2.465, 21.177], [6.189, 0.65, 17.581], [1.816, 0.717, 21.646], [7.342, 4.231, 19.45], [0.692, 7.733, 18.024], [1.864, 6.027, 17.618], [8.588, 5.996, 19.075], [0.701, 9.466, 21.365], [8.476, 5.968, 21.177], [2.09, 0.834, 19.338], [9.831, 4.299, 19.054], [4.613, 7.742, 19.34], [1.811, 7.715, 21.642], [6.3, 3.94, 17.614], [3.584, 2.586, 19.002], [9.822, 7.712, 19.481], [3.185, 0.721, 23.121], [0.78, 0.567, 17.811], [0.378, 7.711, 23.176], [3.348, 5.978, 19.033], [5.62, 7.717, 23.179], [2.238, 1.001, 16.115], [10.102, 9.427, 17.563], [8.439, 0.717, 23.139], [5.99, 7.771, 17.882], [4.475, 2.466, 22.75], [4.656, 4.397, 18.951], [3.224, 5.963, 21.159], [9.903, 0.653, 19.352], [1.812, 4.215, 21.643], [3.23, 9.477, 21.16], [6.941, 5.701, 14.294], [5.956, 9.47, 21.369], [8.888, 2.418, 19.098], [7.274, 7.669, 19.525], [3.181, 4.218, 23.116], [9.733, 2.462, 22.76], [0.696, 5.964, 21.36], [2.056, 7.705, 19.556], [8.435, 7.717, 23.134], [7.066, 4.217, 21.659], [0.378, 4.214, 23.178], [7.548, 2.318, 17.672], [3.228, 2.464, 21.16], [9.811, 6.272, 17.434], [3.182, 7.719, 23.111], [10.39, 2.35, 17.534], [8.669, 9.473, 19.096], [4.397, 6.579, 17.131], [9.73, 5.963, 22.759], [4.35, 8.405, 14.454], [8.435, 4.216, 23.133], [8.485, 9.474, 21.178], [0.682, 4.307, 17.512], [0.382, 0.714, 23.18], [4.745, 9.453, 17.32], [7.07, 0.718, 21.663], [10.622, 4.672, 15.614], [5.955, 2.467, 21.37], [7.065, 7.718, 21.66], [7.155, 6.038, 17.46], [9.678, 7.326, 14.6], [3.168, 9.498, 15.684], [4.705, 4.51, 16.133], [1.224, 6.234, 14.517], [4.05, 5.755, 16.073], [7.307, 9.298, 17.591], [7.282, 3.908, 15.737], [7.912, 0.772, 14.159], [6.478, 0.678, 15.647], [2.745, 2.271, 16.083], [2.455, 3.066, 17.193], [5.526, 3.679, 14.133], [7.366, 0.625, 19.503], [5.001, 2.36, 17.49], [3.154, 5.942, 15.142], [9.499, 10.076, 14.813], [8.636, 5.759, 15.596], [2.124, 9.307, 17.615], [6.592, 4.476, 14.641], [4.536, 3.6, 15.033]]}, "run_times": ["melt and quench of 2 cells with the learned potential PET-MAD, 64 runs (164 atoms): 3,859 to 5,714 s each on 4 vCPUs (AMD EPYC, Intel Xeon).", "r²SCAN relaxation, 127 runs (164 atoms): 118 to 786 s each on 16 vCPUs (AMD EPYC, Intel Xeon).", "HSE06 single point, 4 runs (164 atoms): 453 to 815 s each on 16 vCPUs (AMD EPYC, Intel Xeon)."]}